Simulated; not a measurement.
{"title": "H* + H* → H₂(g), at neighbouring atoms of two dimers in one row (Si–H and Si–H) on H-covered Si(001)-2×1, with one Sn atom just under the site", "sort": "recombinative desorption", "process": "epitaxy on Si from the vapour, or its doping, pretreatment or contamination", "equation": "H* + H* → H₂(g)", "surface": "H-covered Si(001)-2×1, with one Sn atom just under the site: rows of dimers, eight to a cell. Each dangling bond bears H. The site is neighbouring atoms of two dimers in one row (Si and Si), which each bear H. In the equation, * marks a group on the surface.", "series": [{"series": "recombinative desorption, as a guest atom changes (reaction: H* + H* → H₂(g); crystal: Si; face: (001)-2×1; cover of the other sites: H; at neighbouring atoms of two dimers in one row (Si–H and Si–H))", "what_changes": "a guest atom", "here": "with one Sn atom just under the site"}, {"series": "recombinative desorption, as the site changes (reaction: H* + H* → H₂(g); crystal: Si; face: (001)-2×1; cover of the other sites: H; a guest atom: with one Sn atom just under the site)", "what_changes": "the site", "here": "at neighbouring atoms of two dimers in one row (Si–H and Si–H)"}, {"series": "recombinative desorption, as the cover of the other sites changes (reaction: H* + H* → H₂(g); crystal: Si; face: (001)-2×1; a guest atom: with one Sn atom just under the site; at neighbouring atoms of two dimers in one row (Si–H and Si–H))", "what_changes": "the cover of the other sites", "here": "H"}, {"series": "recombinative desorption, as the reaction changes (crystal: Si; face: (001)-2×1; cover of the other sites: H; site: neighbouring atoms of two dimers in one row; a guest atom: with one Sn atom just under the site)", "what_changes": "the reaction", "here": "H* + H* → H₂(g), at neighbouring atoms of two dimers in one row (Si–H and Si–H)"}], "method": {"slab": "The slab has 7 atomic layers, and was built at the bulk's r²SCAN+rVV10 lattice constants. Its lowest two layers are held, as is the underside's ending of H. The top's reconstruction and cover were chosen, and weren't tested against others. For this record DFT relaxed all but the 64 held atoms of the slab's 160 (SnSi₁₁₁H₄₈), in a periodic cell of 15.37 by 15.37 Å at 90° (2.36 nm²) that is 22.5 Å high.", "dft": "Plane-wave PAW DFT in our DFT code, with a cutoff of 510 eV (around which the plane waves fade out), the single k-point (0.25, 0.25), Gaussian smearing of 0.02 eV and a dipole correction. Each gas is one molecule in a box, at the same cutoff. Structures were converged on r²SCAN+rVV10's own forces, to 0.03 eV/Å unless a doubt says otherwise, by our optimiser, in which a learned potential only chooses the next point. Each energy is then a single point with a search for lower electronic states, magnetic ones included. The values in HSE06-D3(BJ), rev-vdW-DF2, RPBE and ωB97M-V are such single points on r²SCAN+rVV10's structures, and not those methods' own minima or saddles. RPBE has no dispersion term, so can put a state that dispersion binds, as it does a large adsorbed molecule, far too high.", "search": "Paths were searched with the potential PET-MAD (PET-MAD-S 1.6, learned from r²SCAN without spin), with D3(BJ) added. From 1 choice of reacting atoms it relaxed 95 poses with the bonds half made, tried to climb from 1 of them to saddles, and drove the bonds from 10 other starts, and found 10 paths, repeats included. One of the lowest paths was then tried in DFT. Each saddle has a negative curvature in DFT, and was followed down on both sides. A lower path, or another reaction altogether, may exist.", "zero_point_terms": "They are harmonic, from the vibrations of 11 atoms at and around the reacting bonds, with all the others held. Each is for r²SCAN+rVV10's own states, and needn't suit a method whose value is between others."}, "known_errors": ["This sort of step missed our check against measurements. Against 6 measured barriers to the desorption of H₂ from Si, Ge and diamond, and of HCl and HBr from Ge, with zero-point terms added and the lowest of our mechanisms for each, r²SCAN+rVV10 was off by 0.33 eV on average (15% of their mean size), and too high in 4. On the same structures the error was 0.34 eV (15%) in HSE06-D3(BJ), 0.43 eV (19%) in rev-vdW-DF2, 0.49 eV (21%) in RPBE. Of 8 differences over 0.3 eV between those cases, r²SCAN+rVV10 had the right sign in 8, and was off by 0.63 eV (39%) on average. Most of the references rest on desorption peaks with an assumed prefactor, and are uncertain by about 15%. The largest misses, on diamond, are each for one mechanism. ", "In 94 random steps of this kind, a second search with two to four times the tries found a path more than 0.1 eV lower, or one with no barrier, in 6, where barriers averaged 1.0 eV. Six slower ones hadn't ended, and neither search can find a mechanism that wasn't among its routes.", "On our structures, mostly of non-metals, VASP's single points repeated 133 of r²SCAN+rVV10's barriers to 0.008 eV on average (1% of their mean size), and 159 reaction energies to 0.012 eV (1%). A finer k-mesh moved such values by under 0.01 eV on average (under 1%), and by 0.17 eV at most.", "Energies are electronic ones, extrapolated to no smearing, with no zero-point, thermal or entropy terms and no spin–orbit coupling. They hold for this slab and coverage, and the slab's size wasn't varied for this case."], "reacting_bonds": {"site_and_mechanism": "the two groups join and leave", "bonds_to_form": ["H159–H160"], "bonds_to_break": ["Si11–H159", "Si15–H160"]}, "outcome": "One saddle was found on the path.", "values": [{"quantity": "barrier", "definition": "The energy of the saddle less that of the surface before the step.", "eV": {"r²SCAN+rVV10": 2.31, "HSE06-D3(BJ)": 2.28, "rev-vdW-DF2": 2.1, "RPBE": 2.13, "ωB97M-V": 2.74}, "agreement": "The slab's 4 methods with dispersion span 0.64 eV, or 28% of r²SCAN+rVV10's value.", "zero_point_term_to_add_eV": {"r²SCAN+rVV10": -0.1}}, {"quantity": "reverse barrier", "definition": "The energy of the saddle less that of the path's end.", "eV": {"r²SCAN+rVV10": 0.02, "HSE06-D3(BJ)": 0.0, "rev-vdW-DF2": -0.08, "RPBE": 0.01, "ωB97M-V": 0.06}, "agreement": "The slab's 4 methods with dispersion disagree on the sign, and span 0.14 eV.", "zero_point_term_to_add_eV": {"r²SCAN+rVV10": 0.03}}, {"quantity": "largest rise", "definition": "Each method's own largest rise from one state to a later one, between the reactants and the products, among the states that it calculated. In r²SCAN+rVV10 it's from the surface before the step to the products apart.", "eV": {"r²SCAN+rVV10": 2.32, "HSE06-D3(BJ)": 2.34, "rev-vdW-DF2": 2.25, "RPBE": 2.13, "ωB97M-V": 2.74}, "agreement": "The slab's 4 methods with dispersion span 0.49 eV, or 21% of r²SCAN+rVV10's value.", "zero_point_term_to_add_eV": {"r²SCAN+rVV10": -0.15}}, {"quantity": "reaction energy", "definition": "The energy of the products apart less that of the surface before the step. It's negative where the step releases energy. The surface after is the lowest of 3 relaxed forms.", "eV": {"r²SCAN+rVV10": 2.32, "HSE06-D3(BJ)": 2.34, "rev-vdW-DF2": 2.25, "RPBE": 2.1, "ωB97M-V": 2.73}, "agreement": "The slab's 4 methods with dispersion agree on the sign, and span 0.48 eV, or 21% of r²SCAN+rVV10's value. RPBE, without dispersion, has the same sign as r²SCAN+rVV10.", "zero_point_term_to_add_eV": {"r²SCAN+rVV10": -0.15}}, {"quantity": "reaction energy before anything leaves", "definition": "The energy of the path's end less that of the surface before the step.", "eV": {"r²SCAN+rVV10": 2.29, "HSE06-D3(BJ)": 2.27, "rev-vdW-DF2": 2.18, "RPBE": 2.12, "ωB97M-V": 2.68}, "agreement": "The slab's 4 methods with dispersion agree on the sign, and span 0.50 eV, or 22% of r²SCAN+rVV10's value. RPBE, without dispersion, has the same sign as r²SCAN+rVV10.", "zero_point_term_to_add_eV": {"r²SCAN+rVV10": -0.13}}, {"quantity": "desorption energy of what leaves", "definition": "The energy of the products apart less that of the path's end. It includes the surface's relaxation afterwards, and no barrier to it was searched for.", "eV": {"r²SCAN+rVV10": 0.04, "HSE06-D3(BJ)": 0.07, "rev-vdW-DF2": 0.07, "RPBE": -0.03, "ωB97M-V": 0.05}, "agreement": "The slab's 4 methods with dispersion agree on the sign, and span 0.03 eV.", "zero_point_term_to_add_eV": {"r²SCAN+rVV10": -0.03}}], "rate_constants": {"about": "log₁₀ of rates in s⁻¹ over one saddle at one site, by harmonic transition-state theory. Each takes its method's energies, and r²SCAN+rVV10's quantum vibrations of the atoms that the zero-point terms cover, with those under 50 cm⁻¹ raised to that. The spread is that of the methods with dispersion. It isn't the whole error, since tunnelling, other paths, anharmonic motion and the other atoms' entropy are left out. None is given where a barrier is too low for the theory, or from a molecule that the method binds by under 3kT. They haven't been checked against measurements, and aren't rates of growth or etching.", "tables": [{"of": "From the surface before the step over the saddle.", "rates": [{"celsius": 400, "log10_per_second": {"r²SCAN+rVV10": -2.4, "HSE06-D3(BJ)": -2.2, "rev-vdW-DF2": -0.9, "RPBE": -1.1, "ωB97M-V": -5.6}, "spread_in_decades": 4.7}, {"celsius": 600, "log10_per_second": {"r²SCAN+rVV10": 1.6, "HSE06-D3(BJ)": 1.7, "rev-vdW-DF2": 2.7, "RPBE": 2.6, "ωB97M-V": -0.9}, "spread_in_decades": 3.6}, {"celsius": 800, "log10_per_second": {"r²SCAN+rVV10": 4.1, "HSE06-D3(BJ)": 4.2, "rev-vdW-DF2": 5.0, "RPBE": 4.9, "ωB97M-V": 2.0}, "spread_in_decades": 3.0}, {"celsius": 1000, "log10_per_second": {"r²SCAN+rVV10": 5.8, "HSE06-D3(BJ)": 5.9, "rev-vdW-DF2": 6.6, "RPBE": 6.5, "ωB97M-V": 4.1}, "spread_in_decades": 2.5}]}]}, "notes": ["In rev-vdW-DF2 the atoms' moments differ much from r²SCAN+rVV10's in the saddle."], "states": {"about": "All of these are r²SCAN+rVV10's, unless a key names another method. An atom's number is its place in the cell, and a bonded neighbour is any atom within about 1.3 times the sum of the covalent radii, which at a saddle can be a mere contact. Energies count from the surface before the step, with any arriving gas far away. An imaginary wavenumber is from DFT's curvature along a direction that the optimiser's model gave, so its size is a lower limit. Stiff vibrations are the harmonic ones above 1300 cm⁻¹, of the atoms around the reacting bonds alone. Bader's charges are left out where their basins were doubtful, and on a slab with covalent bonds between like atoms, where their signs can mislead. Löwdin's are on another scale, and are too positive by the electrons that their orbitals miss, as their mean shows. Atoms' moments are Hirshfeld's. A slab's gap and edges are those of the whole thin slab at its k-points, surface states and underside included, so they aren't the material's own. Those points omit Γ, so they can overstate even the slab's gap, and serve only to compare states. Where a molecule has no bound empty level, its LUMO is a state of its box. The dipole is the whole cell's, and is positive where its positive end is on top.", "in_order": [{"state": "the surface before the step", "is": "a minimum", "energy_eV": 0.0, "lengths_Å": {"H159–H160": 3.55, "Si11–H159": 1.49, "Si15–H160": 1.49}, "stiff_vibrations_per_cm": [2153, 2155, 2160, 2166], "bonded_neighbours_Å": {"Si11": "H159 1.49, Si27 2.34, Si12 2.40, Sn23 2.55", "Si15": "H160 1.49, Si31 2.34, Si27 2.34, Si16 2.41", "H159": "Si11 1.49", "H160": "Si15 1.49"}, "loewdin_charges_e": {"Si11": 0.11, "Si15": 0.15, "H159": -0.04, "H160": -0.04, "mean of all atoms": 0.04}, "gap_eV": {"r²SCAN+rVV10": 1.98, "HSE06-D3(BJ)": 2.43}, "band_edges_from_the_vacuum_eV": {"r²SCAN+rVV10": {"highest_filled": -5.35, "lowest_empty": -3.37}, "HSE06-D3(BJ)": {"highest_filled": -5.6, "lowest_empty": -3.16}}, "dipole_e_Å": 0.22}, {"state": "the path's start", "is": "a minimum", "energy_eV": 0.0, "lengths_Å": {"H159–H160": 3.55, "Si11–H159": 1.49, "Si15–H160": 1.49}}, {"state": "the saddle", "is": "a saddle", "energy_eV": 2.31, "lengths_Å": {"H159–H160": 0.77, "Si11–H159": 2.49, "Si15–H160": 2.53}, "angles_deg": {"Si11–H159–H160": 129, "Si15–H160–H159": 123}, "imaginary_wavenumber_per_cm": 205, "stiff_vibrations_per_cm": [2154, 2158, 3847], "bonded_neighbours_Å": {"Si11": "Si27 2.33, Si12 2.40, Sn23 2.55", "Si15": "Si27 2.32, Si31 2.32, Si16 2.40", "H159": "H160 0.77", "H160": "H159 0.77"}, "loewdin_charges_e": {"Si11": -0.02, "Si15": 0.03, "H159": 0.02, "H160": 0.03, "mean of all atoms": 0.04}, "moments_muB": {"cell": 0.0, "Si15": -0.44, "Si11": 0.44}, "gap_eV": {"r²SCAN+rVV10": 1.22, "HSE06-D3(BJ)": 1.51}, "dipole_e_Å": 0.2}, {"state": "the path's end", "is": "a minimum", "energy_eV": 2.29, "lengths_Å": {"H159–H160": 0.75, "Si11–H159": 3.11, "Si15–H160": 3.07}, "stiff_vibrations_per_cm": [2155, 2158, 4339], "bonded_neighbours_Å": {"Si11": "Si27 2.33, Si12 2.40, Sn23 2.54", "Si15": "Si31 2.32, Si27 2.32, Si16 2.40", "H159": "H160 0.75", "H160": "H159 0.75"}, "loewdin_charges_e": {"Si11": -0.02, "Si15": 0.03, "H159": 0.03, "H160": 0.03, "mean of all atoms": 0.04}, "moments_muB": {"cell": 0.0, "Si15": -0.54, "Si11": 0.54}, "gap_eV": {"r²SCAN+rVV10": 1.22, "HSE06-D3(BJ)": 1.52}, "dipole_e_Å": 0.2}, {"state": "the surface after the step", "is": "a minimum", "stiff_vibrations_per_cm": [2156, 2159], "bonded_neighbours_Å": {"Si11": "Si27 2.34, Si12 2.40, Sn23 2.54", "Si15": "Si31 2.32, Si27 2.32, Si16 2.40"}, "loewdin_charges_e": {"Si11": -0.01, "Si15": 0.03, "mean of all atoms": 0.04}, "moments_muB": {"cell": 0.0, "Si11": 0.58, "Si15": -0.57}, "gap_eV": {"r²SCAN+rVV10": 1.21, "HSE06-D3(BJ)": 1.51}, "band_edges_from_the_vacuum_eV": {"r²SCAN+rVV10": {"highest_filled": -5.12, "lowest_empty": -3.91}, "HSE06-D3(BJ)": {"highest_filled": -5.29, "lowest_empty": -3.78}}, "dipole_e_Å": 0.19}, {"state": "the leaving gas", "is": "a molecule of H₂", "lengths_Å": {"H159–H160": 0.74}, "stiff_vibrations_per_cm": [4432], "bonded_neighbours_Å": {"H159": "H160 0.74", "H160": "H159 0.74"}, "loewdin_charges_e": {"H159": 0.04, "H160": 0.04, "mean of all atoms": 0.04}, "homo_lumo_gap_eV": {"r²SCAN+rVV10": 10.91, "HSE06-D3(BJ)": 11.49}}]}, "structures": {"about": "Positions in Å of the reacting groups and the atoms that hold them, with the vacuum along +z. The slab is periodic in its plane, so two bonded atoms may be printed a cell apart. The minima and saddles are r²SCAN+rVV10's.", "the path's start": "Si11 8.50 7.88 15.17; Si12 10.89 7.72 15.02; Si15 8.43 11.56 14.98; Si16 10.83 11.54 14.98; Sn23 7.70 5.76 13.98; Si27 7.82 9.65 13.79; Si31 7.81 13.45 13.76; H159 8.04 8.02 16.58; H160 7.89 11.56 16.38", "the saddle": "Si11 8.50 7.86 15.15; Si12 10.89 7.72 15.02; Si15 8.44 11.57 14.91; Si16 10.84 11.54 14.98; Sn23 7.70 5.75 13.97; Si27 7.80 9.63 13.81; Si31 7.80 13.47 13.74; H159 8.25 9.45 17.05; H160 8.23 10.22 17.04", "the path's end": "Si11 8.51 7.85 15.14; Si12 10.90 7.72 15.02; Si15 8.44 11.58 14.93; Si16 10.84 11.55 14.98; Sn23 7.70 5.75 13.96; Si27 7.80 9.64 13.82; Si31 7.80 13.47 13.74; H159 8.44 9.52 17.75; H160 8.42 10.27 17.70"}, "run_times": ["relaxations with the learned potential PET-MAD and D3(BJ) (160 atoms): 25 s on 8 vCPUs (Intel Xeon).", "search for the step's paths with the learned potential PET-MAD and D3(BJ) (160 atoms): 606 s on 16 vCPUs (Intel Xeon).", "r²SCAN+rVV10 relaxation in our DFT code, with the learned potential PET-MAD choosing the steps, 5 runs (158 to 160 atoms): 61 to 365 s each on 16 vCPUs (AMD EPYC, Intel Xeon).", "r²SCAN+rVV10 single point in our DFT code, with a search for lower electronic states, 9 runs (158 to 160 atoms): 141 to 597 s each on 16 vCPUs (AMD EPYC, Intel Xeon).", "r²SCAN+rVV10 search for saddles and their ends in our DFT code, with the learned potential PET-MAD choosing the steps (160 atoms): 1,165 s on 16 vCPUs (AMD EPYC).", "r²SCAN+rVV10 relaxation of a molecule in our DFT code, with the learned potential PET-MAD choosing the steps (2 atoms): 16 s on 8 vCPUs (AMD EPYC).", "r²SCAN+rVV10 single point of a molecule in our DFT code, with a search for lower electronic states (2 atoms): 24 s on 8 vCPUs (AMD EPYC).", "rev-vdW-DF2 single point of a molecule in our DFT code, with a search for lower electronic states (2 atoms): 16 s on 8 vCPUs (AMD EPYC).", "RPBE single point of a molecule in our DFT code, with a search for lower electronic states (2 atoms): 20 s on 8 vCPUs (Intel Xeon).", "HSE06-D3(BJ) single point of a molecule in our DFT code, with a search for lower electronic states (2 atoms): 25 s on 8 vCPUs (Intel Xeon).", "ωB97M-V single point of a molecule in our DFT code, with a search for lower electronic states (2 atoms): 71 s on 8 vCPUs (Intel Xeon).", "rev-vdW-DF2 single point in our DFT code, with a search for lower electronic states (160 atoms): 94 s on 16 vCPUs (AMD EPYC).", "RPBE single point in our DFT code, with a search for lower electronic states (160 atoms): 76 s on 16 vCPUs (AMD EPYC).", "HSE06-D3(BJ) single point in our DFT code, with a search for lower electronic states (160 atoms): 25 s on one H200.", "ωB97M-V single point in our DFT code, with a search for lower electronic states (160 atoms): 61 s on one H200.", "rev-vdW-DF2 single points on 3 structures in our DFT code, with a search for lower electronic states (160 atoms): 596 s on 16 vCPUs (AMD EPYC).", "RPBE single points on 3 structures in our DFT code, with a search for lower electronic states (160 atoms): 503 s on 16 vCPUs (AMD EPYC).", "HSE06-D3(BJ) single points on 3 structures in our DFT code, with a search for lower electronic states (160 atoms): 61 s on one H200.", "ωB97M-V single points on 3 structures in our DFT code, with a search for lower electronic states (160 atoms): 239 s on one H200.", "r²SCAN+rVV10 force constants by finite differences in our DFT code, 4 runs (158 to 160 atoms): 962 to 6,521 s each on 16 vCPUs (AMD EPYC, Intel Xeon).", "r²SCAN+rVV10 force constants by finite differences in our DFT code (2 atoms): 36 s on 8 vCPUs (AMD EPYC)."]}